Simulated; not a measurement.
{"formula": "Th(SO4)(OH)2", "space_group": "Pnma", "property": "dielectric response", "method": {"name": "r²SCAN perturbation theory, at 0 K", "program": "dft"}, "notes": ["Harmonic stretches of bonds to H lie several per cent above the real ones.", "Any group that turns in the real crystal, and would add to the static permittivity, is held here in one orientation.", "The indices and the reflectance, at normal incidence, hold well below the gap and above the vibrations, and the polarisability is by Clausius and Mossotti's relation. A single permittivity is a mean over directions, and the single index and the reflectance follow from the mean electronic permittivity. The principal indices are listed lowest first, and the birefringence is their spread.", "Tensors have x along a and y in the plane of a and b, and a Born tensor is that of the atom at its site's listed position, with a row for each direction of the field. An element's sites are numbered in the structure's order.", "The listed frequencies are harmonic, at Γ and transverse, with each degenerate set given once. Stability away from Γ wasn't calculated.", "The values leave out spin–orbit coupling.", "The remaining notes are on the crystal's structure and ground state.", "The gap in r²SCAN is typically 20 to 30% too narrow, by our tests."], "structure": {"cell": {"a": 11.752, "b": 6.065, "c": 7.11}, "sites": [["Th", "4c", 0.0633, 0.25, 0.1484], ["H", "8d", 0.1603, -0.0178, 0.8338], ["S", "4c", 0.3609, 0.25, 0.948], ["O", "4c", 0.272, 0.25, 0.0956], ["O", "4c", 0.4735, 0.25, 0.0375], ["O", "8d", 0.0881, 0.5023, 0.8979], ["O", "8d", 0.1539, 0.5516, 0.3297]], "relaxed_in": "r²SCAN", "starting_structure": "a measured one from the Crystallography Open Database"}, "values": {"static_permittivity": 8.97, "electronic_permittivity": 2.83, "ionic_permittivity": 6.13, "refractive_index": 1.68, "principal_refractive_indices": [1.672, 1.678, 1.701], "birefringence": 0.029, "reflectance_below_the_gap": 0.065, "electronic_polarisability_Å3_per_formula_unit": 11.5, "static_permittivity_tensor": [[8.01, 0, 0], [0, 10.3, 0], [0, 0, 8.59]], "electronic_permittivity_tensor": [[2.81, 0, 0], [0, 2.89, 0], [0, 0, 2.79]], "born_charges_e": [{"site": "Th", "mean": 5.47, "tensor": [[5.16, 0, -0.28], [0, 5.99, 0], [0.15, 0, 5.25]]}, {"site": "H", "mean": 0.49, "tensor": [[0.65, 0.01, -0.08], [0.03, 0.36, 0.04], [-0.09, 0.06, 0.45]]}, {"site": "S", "mean": 4.14, "tensor": [[3.93, 0, -0.62], [0, 4.2, 0], [0.51, 0, 4.31]]}, {"site": "O1", "mean": -1.86, "tensor": [[-2.78, 0, 0.96], [0, -1.0, 0], [0.81, 0, -1.79]]}, {"site": "O2", "mean": -1.73, "tensor": [[-2.14, 0, -0.98], [0, -0.95, 0], [-1.12, 0, -2.09]]}, {"site": "O3", "mean": -1.67, "tensor": [[-1.53, 0.42, 0], [0.53, -1.96, 0.75], [-0.08, 0.67, -1.52]]}, {"site": "O4", "mean": -1.83, "tensor": [[-1.2, -0.22, -0.26], [-0.18, -2.51, -1.13], [-0.12, -1.18, -1.77]]}], "infrared_active_frequencies_cm-1": [58, 81, 87, 135, 146, 152, 157, 160, 165, 189, 191, 210, 242, 242, 326, 339, 387, 404, 423, 436, 452, 484, 486, 497, 567, 581, 590, 615, 620, 622, 640, 714, 788, 812, 1022, 1030, 1075, 1087, 1112, 1168, 1179, 3714, 3720, 3724], "permittivity_that_each_adds": [0.01, 0.06, 0.0, 0.28, 0.24, 1.3, 1.15, 1.13, 0.0, 0.15, 0.02, 0.03, 0.0, 0.01, 0.48, 0.03, 0.13, 0.14, 0.0, 0.01, 0.0, 0.04, 0.02, 0.04, 0.14, 0.02, 0.07, 0.0, 0.02, 0.01, 0.02, 0.08, 0.05, 0.04, 0.0, 0.0, 0.1, 0.15, 0.11, 0.0, 0.04, 0.0, 0.01, 0.0], "other_optical_frequencies_cm-1": [33, 59, 65, 85, 86, 89, 99, 114, 117, 122, 125, 128, 143, 151, 156, 158, 159, 165, 173, 177, 180, 180, 183, 194, 207, 217, 223, 326, 331, 331, 338, 364, 366, 422, 425, 429, 437, 437, 438, 445, 458, 462, 465, 467, 483, 543, 577, 596, 598, 604, 608, 618, 618, 642, 705, 720, 726, 797, 839, 1028, 1033, 1073, 1088, 1091, 1094, 1124, 1140, 1177, 3713, 3714, 3715, 3723, 3737], "highest_polar_longitudinal_frequency_cm-1": 3737}, "ground_state": {"method": "r²SCAN", "program": "dft", "energy_above_hull_meV_per_atom": 0, "magnetic_order": "none"}, "notes_on_the_results": {"notes": ["Of the 6.13 that the ions add to the mean permittivity, 1.30 comes from the vibration at 152 cm⁻¹ (kinetic energy 55% O, 25% Th and 20% S), 1.15 from that at 157 cm⁻¹ (70% O and 22% Th) and 1.13 from that at 160 cm⁻¹ (54% O, 24% Th and 21% S). The lowest vibration that adds 0.1 or more is at 135 cm⁻¹ (90% O), and adds 0.28. The polar vibrations' mean frequency, weighted by what each adds and taken over inverse squares, is 180 cm⁻¹. That leaves out those under 135 cm⁻¹, which together add only 0.08.", "The lowest optical vibration's kinetic energy is 60% O and 31% Th, and the highest one's 94% H.", "The structure's symmetry forbids piezoelectricity."], "on_the_method": {"known_error": "In our tests against measurements, in r²SCAN, electronic permittivities of main-group and closed-shell compounds were typically 4% too high (65 crystals), and static ones under 20 were 4% off (85, mostly measured at room temperature), but no tested crystal was molecular or hydrogen-bonded."}}, "run_times": {"this_property": ["r²SCAN DFPT Γ-point phonons, permittivity and Born charges with their ground state (40 atoms, 16 k-points, further k-points of its own for the field's response): 79 s on 16 vCPUs (AMD EPYC)."]}}